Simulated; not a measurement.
{"formula": "Ce2Ni3PtSi4", "space_group": "P-4m2", "property": "magnetic ground state among collinear orders", "method": {"name": "r²SCAN", "program": "dft", "known_error": "On compounds of Ce, Yb and the actinides in our tests, it told rightly whether a magnet has a net moment or is an antiferromagnet in 29 of 41, and gave moments to 30 of 43 that have no magnetic order. Its competing phases and elements may have used any of our builds. Put on one zero, their energies agreed within 0.13 meV per atom in nine of ten, but about one magnetic run in fifty ended in another state."}, "notes": ["The moments are spins alone, and a site's is that within a sphere whose radius is about 0.4 of its atom's shortest bond.", "A label such as Ni1 counts that element's sites, in the structure's order.", "The values with spin–orbit coupling rest on a further run, with no atom moved and the spins started along c. All the others leave it out.", "r²SCAN leaves the 4f electron of trivalent Ce at the Fermi level, which can make an insulator a metal. A partly filled 4f shell has several states in r²SCAN, and a calculation can end in one that is up to 0.1 eV per atom above the lowest.", "The moment on Ce is the spin alone, without the orbital moment, which opposes the spin and is usually larger."], "caution": "Some of these results are doubtful; see the notes after them.", "structure": {"cell": {"a": 4.044, "c": 9.635}, "sites": [["Ce", "2g", 0, 0.5, 0.2585], ["Ni", "1a", 0, 0, 0], ["Ni", "2g", 0, 0.5, 0.6197], ["Pt", "1b", 0.5, 0.5, 0], ["Si", "1c", 0.5, 0.5, 0.5], ["Si", "1d", 0, 0, 0.5], ["Si", "2g", 0, 0.5, 0.8618]], "relaxed_in": "r²SCAN", "starting_structure": "a calculated one from the Alexandria database"}, "values": {"magnetic_order": "antiferromagnetic", "kind_of_order_is_decided_in_this_method": true, "net_moment_μB_per_formula_unit": 0.0, "site_moments_μB": {"Ce": [0.6, -0.6, 0.51, -0.51, 0.48, -0.48], "Ni1": [0.06, -0.06, 0.02, -0.02]}, "with_spin_orbit": {"sizes_of_spin_moments_μB": {"Ce": {"from": 0.34, "to": 0.52}, "Ni": {"from": 0.0, "to": 0.17}}}, "without_it_on_the_same_k_points": {"sizes_of_spin_moments_μB": {"Ce": {"from": 0.47, "to": 0.59}, "Ni": {"from": 0.01, "to": 0.28}}}, "list_of_orders": [{"order": "the ground state's order (spins opposed in 1/4 of the Ce–Ce pairs at 4.02 Å)", "energy_meV_per_magnetic_atom": -4.0}, {"order": "spins opposed in half of the Ce–Ce pairs at 4.02 Å (0.5 μB on only half of the Ce)", "energy_meV_per_magnetic_atom": -2.7}, {"order": "parallel spins (0.1 μB on Ce and 0.4 μB on Ni)", "energy_meV_per_magnetic_atom": 0}]}, "ground_state": {"method": "r²SCAN", "program": "dft", "energy_above_hull_meV_per_atom": 2}, "notes_on_the_results": {"notes": ["By their coarse meshes of k-points, the list's energies can be several meV off.", "Spins are opposed in 1/4 of the Ce–Ce pairs at 4.04 Å and in half at 5.46 Å. DFT often gives a metal weak moments that the real one lacks, so this one's may not be real.", "This is the lowest state found from eight collinear starts. The list's distances and energies, per Ce, are from rougher runs with fewer k-points, on the structure relaxed from parallel spins. With the two compared states relaxed and with the full k-points, this state lies 6.3 meV per Ce below parallel spins. The list leaves out further states, from +0.5 up."]}}